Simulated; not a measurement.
{"formula": "Mg2Mn3O8", "space_group": "P6_3mc", "property": "electric field gradients and quadrupole couplings", "method": {"name": "r²SCAN+U (U = 1.7 eV on Mn)", "program": "dft", "known_error": "In our tests on 74 crystals, none a known magnet or with a U, 83 quadrupole couplings lay typically 10% from the measured ones, but small ones can be far off, and in four salts with nearly degenerate d orbitals Fe's Mössbauer splittings were mostly 1.6 to 3 times too large."}, "notes": ["The gradients are for atoms at rest. Vzz is the tensor's principal value of largest size. A coupling is the size of eQVzz/h, for the isotope's tabulated quadrupole moment Q (Stone, IAEA, INDC(NDS)-0833, 2021). A site's number counts its element's sites in the structure's order.", "The gradients are those of the magnetic state, whose order, uneven filling of the orbitals or slight distortion can give a site a gradient or an asymmetry that the structure's symmetry forbids. Where it makes a site's atoms differ, the largest is given. An NQR line leaves out the hyperfine field of that order, which would split it.", "The remaining notes are on the crystal's structure and ground state.", "In our tests on oxides, the gap in r²SCAN with a U missed measured ones by 0.5 eV on average, and was about as often too wide as too narrow.", "r²SCAN+U can choose the wrong magnetic order, or give one to a crystal that really has none."], "structure": {"cell": {"a": 5.751, "c": 9.254}, "sites": [["Mg", "2b", "1/3", "2/3", 0], ["Mg", "2b", "1/3", "2/3", 0.3952], ["Mn", "6c", 0.1638, 0.8362, 0.675], ["O", "2a", 0, 0, 0.0694], ["O", "2b", "1/3", "2/3", 0.7836], ["O", "6c", 0.159, 0.841, 0.277], ["O", "6c", 0.4816, 0.5184, 0.5573]], "relaxed_in": "r²SCAN+U (U = 1.7 eV on Mn)", "starting_structure": "a calculated one from the Materials Project"}, "values": {"sites": {"Mg1": {"Vzz_1e21_V_per_m2": 1.35, "asymmetry": 0.0, "isotope": "25Mg", "quadrupole_coupling_size_MHz": 6.48, "highest_NQR_line_MHz": 1.95}, "Mg2": {"Vzz_1e21_V_per_m2": -0.74, "asymmetry": 0.0, "isotope": "25Mg", "quadrupole_coupling_size_MHz": 3.56, "highest_NQR_line_MHz": 1.07}, "Mn": {"Vzz_1e21_V_per_m2": 5.85, "asymmetry": 0.1, "Vzz_axis": "at 87° to its shortest bond (to O)", "isotope": "55Mn", "quadrupole_coupling_size_MHz": 46.7, "highest_NQR_line_MHz": 14.0}, "O1": {"Vzz_1e21_V_per_m2": -3.5, "asymmetry": 0.0, "isotope": "17O", "quadrupole_coupling_size_MHz": 2.17, "highest_NQR_line_MHz": 0.65}, "O2": {"Vzz_1e21_V_per_m2": -2.53, "asymmetry": 0.0, "isotope": "17O", "quadrupole_coupling_size_MHz": 1.56, "highest_NQR_line_MHz": 0.469}, "O3": {"Vzz_1e21_V_per_m2": -9.74, "asymmetry": 0.32, "isotope": "17O", "quadrupole_coupling_size_MHz": 6.03, "highest_NQR_line_MHz": 1.77}, "O4": {"Vzz_1e21_V_per_m2": -7.84, "asymmetry": 0.35, "isotope": "17O", "quadrupole_coupling_size_MHz": 4.86, "highest_NQR_line_MHz": 1.42}}}, "ground_state": {"method": "r²SCAN+U", "program": "dft", "energy_above_hull_meV_per_atom": 21, "magnetic_order": "ferromagnetic"}, "notes_on_the_results": {"notes": ["Among the atoms of Mn, Vzz lies along 6 different directions.", "By Löwdin's projections, Mn's d orbitals hold 4.97 electrons, and dxy + dx²−y² − (dxz + dyz)/2 − dz² is +0.10, with z along the axis of Vzz. These counts move charge from anions to cations, so they compare only between sites with like neighbours, and to about 0.03 electron. A positive imbalance makes Vzz more positive, but uneven p orbitals, which aren't counted, often outweigh it.", "The remaining notes are on the crystal's structure and ground state.", "The crystal lies 21 meV per atom above another structure of this formula, one built by analogy with a form of Ca₂Pt₃O₈, in space group R-3m."]}, "run_times": {"this_property": ["r²SCAN+U single point with electric field gradients (26 atoms, 196 k-points, spin-polarised): 33 s on 16 vCPUs (Intel Xeon).", "r²SCAN+U single point (26 atoms, 196 k-points, spin-polarised): 36 s on 16 vCPUs (AMD EPYC).", "Together these used 18 vCPU-minutes."]}}